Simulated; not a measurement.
{"formula": "Cs3KNp2Se6", "space_group": "C2/m", "property": "refractive index and optical absorption", "method": {"name": "r²SCAN+rVV10 by independent particles, moved to HSE06's gap, without excitons, local fields, phonons or spin–orbit coupling", "program": "dft", "known_error": "We have no test on magnets, and in our tests on 54 other crystals with direct gaps over 1.2 eV, it missed the refractive index measured below the gap by 3% on average."}, "notes": ["In a magnet one shift for all transitions is crude, and those within an ion's own shell, which colour many such crystals, are missing. With Np, spin–orbit coupling could lower the edge by anything from almost nothing to about 1.2 eV, and no value from this spectrum is corrected for that. If p, d or f levels of Np form a band edge, spin–orbit coupling mixes them, which can brighten a weak or forbidden transition, though not one that parity forbids, and can shrink the spread between polarisations. r²SCAN+rVV10 misplaces the f levels of Np, so the transitions from or to them are unreliable.", "Spin–orbit coupling, which is left out, splits a partly filled f shell, and may change the gap and this spectrum markedly.", "The onsets share the error of HSE06's gap. We have no test on such magnets, and in our tests on four magnetic dioxides of actinides HSE06 missed the measured gap by 0.3 eV on average.", "The remaining notes are on the crystal's structure and ground state.", "A partly filled 5f shell has several states in r²SCAN, and a calculation can end in one that is up to 0.1 eV per atom above the lowest, with another gap and another ranking of the magnetic orders.", "The ground state's moments on neptunium are the spins alone, without the orbital moments that spin–orbit coupling brings. The real moments on neptunium, and their order, may be quite different, or they may vanish.", "r²SCAN puts the filled 5f levels of neptunium too high and the empty ones too low, so the real gap may be much wider than r²SCAN's.", "With spin–orbit coupling a gap in r²SCAN+rVV10 is usually too narrow, so it needn't be nearer the real one than the gap without.", "r²SCAN+rVV10 can choose the wrong magnetic order, or give one to a crystal that really has none."], "caution": "Some of these results are doubtful; see the notes after them.", "structure": {"cell": {"a": 20.718, "b": 4.337, "c": 9.767, "beta": 109.16}, "sites": [["Cs", "2a", 0, 0, 0], ["Cs", "4i", 0.3483, 0, 0.6705], ["K", "2c", 0, 0, 0.5], ["Np", "4i", 0.33, 0, 0.1676], ["Se", "4i", 0.1728, 0, 0.6421], ["Se", "4i", 0.1821, 0, 0.0433], ["Se", "4i", 0.4664, 0, 0.2433]], "relaxed_in": "r²SCAN+rVV10", "starting_structure": "a calculated one from the Alexandria database"}, "values": {"refractive_index_at_long_wavelengths": 2.26, "electronic_permittivity": 5.13, "refractive_index_at_589_nm": 2.56, "refractive_index_at_589_nm_by_polarisation": {"at 20° from c": 2.36, "at 17° from b": 2.46, "nearly perpendicular to the bc plane": 2.83}, "birefringence_at_long_wavelengths": 0.203, "birefringence_at_589_nm": 0.469, "abbe_number": null, "onset_of_direct_absorption_at_1_per_μm_eV": 1.92, "onset_above_band_gap_eV": 0.16, "onset_of_direct_absorption_at_10_per_μm_eV": 2.97, "direct_absorption_at_589_nm_per_μm": 3.3, "efficiency_of_an_ideal_solar_cell_0.5_μm_thick_by_direct_absorption_percent": 22.6}, "ground_state": {"method": "r²SCAN+rVV10", "program": "dft", "energy_above_hull_meV_per_atom": 3, "magnetic_order": "antiferromagnetic"}, "notes_on_the_results": {"notes": ["Every transition is moved up by 0.85 eV, which makes the least direct gap 1.76 eV, as in HSE06. That is also its band gap.", "The transition across r²SCAN+rVV10's least direct gap is forbidden or nearly so: its Kane energy 2|p|²/m is under 0.01 eV. The first transition at that point whose mean Kane energy is 1 eV or more lies 2.76 eV higher.", "Some polarisation reaches 1 per μm at 1.86 eV, and at 2.04 eV all of them do, a spread of 0.18 eV. The first polarisation lies at 30° from b and the last at 24° from c, 83° apart.", "Up to 9 eV, the mean ε₂, smoothed by 0.1 eV, has peaks of 4.8 at 4.9 eV and 5.8 at 7.9 eV.", "Light of 589 nm lies above the direct gap, so the index there is the real part of a complex one, which we haven't tested and which can change fast with the wavelength. The mean index rises by 0.0384 from 656 to 486 nm, for an Abbe number of 40.5, which doesn't count, since the crystal absorbs at or near those wavelengths.", "Sunlight (AM1.5G) offers 20.7 mA/cm² above the band gap of 1.76 eV, of which a film 500 nm thick on a mirror, with no reflection at its front, absorbs 16.8. With only the radiative loss of a perfect absorber with that gap, a film's efficiency would be 22.6%.", "The remaining notes are on the crystal's structure and ground state.", "The ground state's band edges weren't searched for again with spin–orbit coupling, so its gap with that may be too wide."]}, "run_times": {"this_property": ["HSE06 single point with band energies, with its SCF unconverged (24 atoms, 12 k-points, bands at 7 k-points, spin-polarised): 4.9 min on 32 vCPUs (Intel Xeon).", "HSE06 single point with band energies, 2 runs (24 atoms, 12 k-points, bands at 7 k-points, spin-polarised): 31 min to 1.9 h each on 32 vCPUs.", "PBEsol+U single point, with its SCF unconverged, 2 runs (24 atoms, 6 k-points, spin-polarised): 6.6 to 8.9 min each on 4 vCPUs (Intel Xeon).", "PBEsol+U single point (24 atoms, 6 k-points, spin-polarised): 3.9 min on 16 vCPUs (Intel Xeon).", "PBEsol+U single point (24 atoms, 6 k-points, spin-polarised): 60 s on 4 vCPUs (Intel Xeon).", "PBEsol+U search for the lowest filling of the orbitals (24 atoms, 6 k-points, spin-polarised, light settings): 23 min on 4 vCPUs (Intel Xeon).", "r²SCAN+rVV10 single point with independent-particle optics, with its SCF unconverged, 2 runs (24 atoms, 60 k-points, spin-polarised): 20 min (189 empty bands) and 24 min (1 k-point for the optics, 88 empty bands) on 16 vCPUs (Intel Xeon).", "r²SCAN+rVV10 single point with independent-particle optics, 2 runs (24 atoms, 60 k-points, spin-polarised): 30 min (1 k-point for the optics, 88 empty bands) and 92 min (189 empty bands, k·p interpolation between the k-points) on 32 vCPUs (Intel Xeon).", "Together these used 159 vCPU-hours."]}}